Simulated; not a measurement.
{"formula": "ZnBeO2", "space_group": "I-42d", "property": "electronic permittivity and Born charges", "method": {"name": "HSE06 perturbation theory, with the ions held, on the structure from r²SCAN", "program": "dft", "known_error": "In our tests of HSE06 on 19 crystals without moments, the electronic permittivity was typically 2% from the measured one, and at worst 35% too low."}, "notes": ["The indices and the reflectance, at normal incidence, hold well below the gap and above the vibrations, and the polarisability is by Clausius and Mossotti's relation. A single permittivity is a mean over directions, and the single index and the reflectance follow from the mean electronic permittivity. The principal indices are listed lowest first, and the birefringence is their spread.", "Tensors have x along a and y in the plane of a and b, and a Born tensor is that of the atom at its site's listed position, with a row for each direction of the field.", "The structure's stability wasn't tested in HSE06.", "The remaining notes are on the crystal's structure and ground state.", "The gap in r²SCAN is typically 20 to 30% too narrow, by our tests."], "values": {"electronic_permittivity": 3.41, "refractive_index": 1.85, "principal_refractive_indices": [1.834, 1.853, 1.853], "birefringence": 0.019, "reflectance_below_the_gap": 0.088, "electronic_polarisability_Å3_per_formula_unit": 3.81, "electronic_permittivity_tensor": [[3.43, 0, 0], [0, 3.43, 0], [0, 0, 3.36]], "born_charges_e": [{"site": "Zn", "mean": 2.06, "tensor": [[2.09, -0.08, 0], [0.08, 2.09, 0], [0, 0, 2.0]]}, {"site": "Be", "mean": 1.87, "tensor": [[1.87, 0.14, 0], [-0.14, 1.87, 0], [0, 0, 1.87]]}, {"site": "O", "mean": -1.97, "tensor": [[-1.96, 0, 0], [0, -2.01, 0.13], [0, 0.1, -1.93]]}]}, "structure": {"cell": {"a": 4.256, "c": 7.915}, "sites": [["Zn", "4a", 0, 0, 0], ["Be", "4b", 0, 0, 0.5], ["O", "8d", 0.312, 0.25, 0.125]], "relaxed_in": "r²SCAN", "starting_structure": "a calculated one from the Materials Project"}, "ground_state": {"method": "r²SCAN", "program": "dft", "energy_above_hull_meV_per_atom": 43, "magnetic_order": "none"}, "notes_on_the_results": {"notes": ["The field's first k-mesh was too coarse, so HSE06's response is from a finer one."]}, "run_times": {"this_property": ["HSE06 single point (8 atoms, 32 k-points): 7 s on 16 vCPUs (AMD EPYC).", "HSE06 DFPT permittivity and Born charges with their ground state (8 atoms, 32 k-points): 69 s on 16 vCPUs (AMD EPYC).", "HSE06 DFPT permittivity and Born charges with their ground state (8 atoms, 147 k-points, 320-point k-mesh for the field's response in a reduced basis, 2,400-point k-mesh for the sum of the electric susceptibility, 3×3×3 k-mesh for the exact exchange in that response): 13 min on 32 vCPUs (AMD EPYC).", "Together these used 7.0 vCPU-hours."]}}